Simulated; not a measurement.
{"formula": "Fe6Ti4O15", "space_group": "P-1", "property": "Bader charges", "method": {"name": "r²SCAN+U (U = 2.5 eV on Fe and 1.4 eV on Ti), with Bader's analysis of the density", "program": "our DFT code", "known_error": "In our tests on over 100 crystals, our DFT code's and VASP's mean charges of an element differed by 0.01 e in the median, and by about 0.3 e at most, in perchlorates, where our DFT code's match a calculation with all the electrons."}, "notes": ["Sites are numbered by element in the order of the structure's list, and are given only where an element's atoms differ by 0.05 e or more.", "A Bader charge is not an oxidation state: in a salt it's usually smaller, and in an alloy it also counts how the atoms share the space.", "Our own script averages the atoms' charges, and gives any maximum of the density on a bond between two like atoms of a non-metal or metalloid to those atoms.", "The remaining notes are on the crystal's structure and ground state.", "In our tests on oxides, the gap in r²SCAN with a U missed measured ones by 0.5 eV on average, and was about as often too wide as too narrow.", "r²SCAN+U can choose the wrong magnetic order, or give one to a crystal that really has none."], "caution": "The crystal's structure or ground state is in some doubt; see the notes after the results.", "values": {"mean_charges_e": {"Fe": 1.65, "Ti": 2.35, "O": -1.28}, "charges_of_unlike_sites_e": {"Fe1": 1.52, "Fe2": 1.51, "Fe3": 1.52, "Fe4": 1.89, "Fe5": 1.91, "Fe6": 1.53, "O1": -1.28, "O2": -1.28, "O3": -1.28, "O4": -1.29, "O5": -1.3, "O6": -1.27, "O7": -1.27, "O8": -1.27, "O9": -1.29, "O10": -1.29, "O11": -1.27, "O12": -1.29, "O13": -1.29, "O14": -1.32, "O15": -1.29}, "mean_basin_volumes_Å3": {"Fe": 8.8, "Ti": 6.9, "O": 12.1}}, "structure": {"cell": {"a": 7.466, "b": 8.829, "c": 9.115, "alpha": 80.38, "beta": 71.73, "gamma": 67.22}, "sites": [["Fe", "2i", 0.033, 0.1627, 0.4767], ["Fe", "2i", 0.161, 0.2408, 0.7271], ["Fe", "2i", 0.2436, 0.5553, 0.6726], ["Fe", "2i", 0.3419, 0.7559, 0.2726], ["Fe", "2i", 0.3602, 0.6453, 0.9272], ["Fe", "2i", 0.4373, 0.9582, 0.8721], ["Ti", "2i", 0.0701, 0.0392, 0.1272], ["Ti", "2i", 0.1382, 0.3563, 0.0757], ["Ti", "2i", 0.2613, 0.4417, 0.3241], ["Ti", "2i", 0.4611, 0.8414, 0.5219], ["O", "2i", 0.0109, 0.2152, 0.2468], ["O", "2i", 0.0278, 0.5082, 0.2592], ["O", "2i", 0.03, 0.8699, 0.2697], ["O", "2i", 0.1677, 0.5349, 0.9322], ["O", "2i", 0.1731, 0.8795, 0.941], ["O", "2i", 0.1866, 0.1894, 0.9531], ["O", "2i", 0.2203, 0.6062, 0.4447], ["O", "2i", 0.223, 0.9094, 0.4647], ["O", "2i", 0.2334, 0.2688, 0.4675], ["O", "2i", 0.3627, 0.9345, 0.1199], ["O", "2i", 0.3781, 0.2901, 0.1339], ["O", "2i", 0.3953, 0.5816, 0.1371], ["O", "2i", 0.4198, 0.0087, 0.6485], ["O", "2i", 0.4139, 0.314, 0.658], ["O", "2i", 0.4335, 0.6741, 0.6815]], "relaxed_in": "r²SCAN+U (U = 2.5 eV on Fe and 1.4 eV on Ti)", "starting_structure": "a calculated one from the Materials Project"}, "ground_state": {"method": "r²SCAN+U", "program": "our DFT code", "energy_above_hull_meV_per_atom": 13, "magnetic_order": "ferrimagnetic", "kind_of_order_is_decided_in_this_method": false}, "notes_on_the_results": {"notes": ["The remaining notes are on the crystal's structure and ground state.", "The magnetic order is undecided, since the lowest states are too close to rank with confidence."]}, "run_times": {"this_property": ["Our DFT code, r²SCAN+U single point with Bader charges (50 atoms, 80 k-points, spin-polarised): 4.2 min on 16 vCPUs (AMD EPYC)."]}}